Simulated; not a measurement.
{"formula": "TlGeICl2", "space_group": "Cm", "property": "refractive index and optical absorption", "method": {"name": "r²SCAN+rVV10 by independent particles, moved to HSE06's gap, without excitons, local fields, phonons or spin–orbit coupling", "program": "dft", "known_error": "In our tests on 54 crystals with direct gaps over 1.2 eV, it missed the refractive index measured below the gap by 3% on average, while Abbe numbers were about a quarter too high, and absorption near the edge was often only half the measured."}, "notes": ["If p, d or f levels of Tl and I form a band edge, spin–orbit coupling mixes them, which can shrink the spread between polarisations.", "The onsets share the error of HSE06's gap. In our tests on 150 semiconductors to which it gave 1 to 4 eV, HSE06 missed the measured gap by 0.3 eV on average, and was up to about 1 eV too narrow in ionic ones.", "If this is a halide perovskite, its gap with the coupling is far too narrow: in our tests by 0.5 eV with germanium, and in static cubic cells by 1.1 to 2.1 with tin and 1.5 with lead.", "Coordinates of k are in the reciprocal axes of the conventional cell.", "The remaining notes are on the crystal's structure and ground state.", "Without spin–orbit coupling, the gap in r²SCAN+rVV10 of a halide of Tl or Pb is typically about 10% too narrow."], "caution": "The crystal's structure or ground state is in some doubt; see the notes after the results.", "structure": {"cell": {"a": 7.579, "b": 7.351, "c": 5.969, "beta": 93.04}, "sites": [["Tl", "2a", 0, 0, 0], ["Ge", "2a", 0.5057, 0, 0.6282], ["I", "2a", 0.4775, 0, 0.1494], ["Cl", "4b", 0.2164, 0.263, 0.66]], "relaxed_in": "r²SCAN+rVV10", "starting_structure": "a calculated one, made by putting other elements into a structure from the Materials Project or the Crystallography Open Database and relaxing it with the learned potential PET-OMat"}, "values": {"refractive_index_at_long_wavelengths": 2.49, "electronic_permittivity": 6.33, "refractive_index_at_589_nm": 2.79, "refractive_index_at_589_nm_by_polarisation": {"along a": 2.45, "along b": 2.48, "perpendicular to the ab plane": 3.44}, "birefringence_at_long_wavelengths": 0.731, "birefringence_at_589_nm": 0.986, "abbe_number": null, "onset_of_direct_absorption_at_1_per_μm_eV": 1.18, "onset_above_band_gap_eV": 0.03, "onset_of_direct_absorption_at_10_per_μm_eV": 2.18, "direct_absorption_at_589_nm_per_μm": 8.8, "efficiency_of_an_ideal_solar_cell_0.5_μm_thick_by_direct_absorption_percent": 31.8}, "ground_state": {"method": "r²SCAN+rVV10", "program": "dft", "energy_above_hull_meV_per_atom": 48, "magnetic_order": "none"}, "notes_on_the_results": {"notes": ["Every transition is moved up by 0.34 eV, which makes the least direct gap 1.15 eV, as in HSE06. That is also its band gap.", "The transition across r²SCAN+rVV10's least direct gap, at the zone-boundary point k = (1, 0, −0.5), is allowed: its Kane energy 2|p|²/m is 4.70 eV, as a mean over polarisations.", "Some polarisation reaches 1 per μm at 1.15 eV, and at 2.00 eV all of them do, a spread of 0.85 eV. The first polarisation lies at 5° from c and the last perpendicular to the bc plane, 86° apart.", "Up to 8 eV, the mean ε₂, smoothed by 0.1 eV, has peaks of 4.3 at 2.5 eV and 6.6 at 5.0 eV.", "Light of 589 nm lies above the direct gap, so the index there is the real part of a complex one, which we haven't tested and which can change fast with the wavelength. The mean index doesn't rise from 656 nm to 486, where it is 2.74 and 2.65, so it has no Abbe number.", "The mean indices, the absorption, its onsets and the efficiency are from n and k averaged over the three principal polarisations, whose permittivities are the eigenvalues of the complex tensor. The electronic permittivity is the mean of those eigenvalues in the static limit, and so needn't be the mean index squared. At 589 nm the three polarisations have indices of 2.45, 2.48 and 3.44, and coefficients 4πk/λ of 1.9, 1.9 and 23 per μm. The onsets that are given for single polarisations are for linear ones, which needn't be these. Where the polarisations differ much, a real film or powder can be far from their mean, depending on its grains' size and orientation.", "Sunlight (AM1.5G) offers 42.4 mA/cm² above the band gap of 1.15 eV, of which a film 500 nm thick on a mirror, with no reflection at its front, absorbs 40.3. With only the radiative loss of a perfect absorber with that gap, a film's efficiency would be 31.8%.", "The remaining notes are on the crystal's structure and ground state.", "The crystal's strongest bonds, judged by their lengths, formed layers before its relaxation, and now form a three-dimensional network."]}, "run_times": {"this_property": ["HSE06 single point with band energies (5 atoms, 108 k-points, bands at 2 k-points): 27 s on 16 vCPUs (Intel Xeon).", "r²SCAN+rVV10 single point with independent-particle optics (5 atoms, 96 k-points, 48-point k-mesh for the optics, 59 bands, k·p interpolation between the k-points): 45 s on 4 vCPUs (Intel Xeon).", "r²SCAN+rVV10 single point with independent-particle optics (5 atoms, 96 k-points, 1 k-point for the optics, 9 empty bands): 35 s on 4 vCPUs (Intel Xeon).", "Together these used 13 vCPU-minutes."]}}